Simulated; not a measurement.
{"formula": "KAgMoCl6", "space_group": "P-31c", "property": "Bader charges", "method": {"name": "r²SCAN+U+rVV10 (U = 2.7 eV on Mo), with Bader's analysis of the density", "program": "our DFT code", "known_error": "In our tests on over 100 crystals, our DFT code's and VASP's mean charges of an element differed by 0.01 e in the median, and by about 0.3 e at most, in perchlorates, where our DFT code's match a calculation with all the electrons."}, "notes": ["A Bader charge is not an oxidation state: in a salt it's usually smaller, and in an alloy it also counts how the atoms share the space.", "Our own script averages the atoms' charges, and gives any maximum of the density on a bond between two like atoms of a non-metal or metalloid to those atoms.", "The remaining notes are on the crystal's structure and ground state.", "r²SCAN+U+rVV10 can choose the wrong magnetic order, or give one to a crystal that really has none."], "caution": "The crystal's structure or ground state is in some doubt; see the notes after the results.", "structure": {"cell": {"a": 6.755, "c": 12.672}, "sites": [["K", "2b", 0, 0, 0], ["Ag", "2c", "1/3", "2/3", 0.25], ["Mo", "2d", "2/3", "1/3", 0.25], ["Cl", "12i", 0.0357, 0.3844, 0.64]], "relaxed_in": "r²SCAN+U+rVV10 (U = 2.7 eV on Mo)", "starting_structure": "a calculated one from the Alexandria database"}, "values": {"mean_charges_e": {"K": 0.87, "Ag": 0.67, "Mo": 2.0, "Cl": -0.59}, "mean_basin_volumes_Å3": {"K": 21.2, "Ag": 19.6, "Mo": 12.5, "Cl": 32.0}}, "ground_state": {"method": "r²SCAN+U+rVV10", "program": "our DFT code", "energy_above_hull_meV_per_atom": 62, "magnetic_order": "ferromagnetic", "kind_of_order_is_decided_in_this_method": false}, "notes_on_the_results": {"notes": ["The basins leave out 2% of the cell, where the density is under 0.001 electrons per bohr³.", "The remaining notes are on the crystal's structure and ground state.", "The magnetic order is undecided, since the lowest states are too close to rank with confidence.", "The gap depends on the order: in r²SCAN+U+rVV10 and on the same k-points, another state, with opposed spins and no net moment, has a gap that is 0.06 eV wider.", "The gap in r²SCAN+U+rVV10 may be too narrow, but a U on Mo or W can also open a gap in a crystal that is really a metal."]}, "run_times": {"this_property": ["Our DFT code, r²SCAN+U+rVV10 single point with Bader charges (18 atoms, 96 k-points, spin-polarised): 34 s on 16 vCPUs (Intel Xeon)."]}}